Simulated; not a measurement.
{"formula": "RbClF2", "space_group": "P6_3/mmc", "property": "effective masses", "method": {"name": "r²SCAN without spin–orbit coupling or phonons, as the bare bands' conductivity masses, averaged over each edge's carriers at 300 K", "program": "The DFT code and BoltzTraP2 26.3.1", "known_error": "We have no test on bands as narrow as its holes', whose masses depend strongly on the functional, and whose real carriers often hop as small polarons, while in our tests the electrons' masses of 12 semiconductors were 8% off HSE06's."}, "notes": ["A carrier's mass is the harmonic mean over directions.", "The distance to the next band is the least at one k-point, among the states within 0.1 eV of the edge.", "Spin–orbit coupling splits a degenerate valence top, and can make the holes' density-of-states mass lighter.", "The remaining notes are on the crystal's structure and ground state.", "The gap of a halide in r²SCAN is typically 25 to 35% too narrow, by our tests."], "caution": "The crystal's structure or ground state is in some doubt; see the notes after the results.", "structure": {"cell": {"a": 4.633, "c": 11.142}, "sites": [["Rb", "2a", 0, 0, 0], ["Cl", "2c", "1/3", "2/3", 0.25], ["F", "4f", "1/3", "2/3", 0.0821]], "relaxed_in": "r²SCAN", "starting_structure": "a calculated one from the Alexandria database"}, "values": {"electron_mass_mₑ": 1.6, "electron_masses_by_direction_mₑ": {"in the ab plane": 2.3, "along c": 1.0}, "electron_density_of_states_mass_mₑ": 1.6, "effective_density_of_conduction_states_at_300_K_per_cm3": 5.3e+19, "conduction_bottom_at": "Γ", "distance_to_the_next_conduction_band_eV": 0.4, "hole_mass_mₑ": 7.5, "hole_masses_by_direction_mₑ": {"in the ab plane": 10, "along c": 4.8}, "hole_density_of_states_mass_mₑ": 11, "effective_density_of_valence_states_at_300_K_per_cm3": 9e+20, "valence_top_at": "Γ", "distance_to_the_next_valence_band_eV": 0.0}, "ground_state": {"method": "r²SCAN", "program": "dft", "energy_above_hull_meV_per_atom": 19, "magnetic_order": "none"}, "notes_on_the_results": {"notes": ["Two bands meet at the valence top, to within 5 meV.", "The remaining notes are on the crystal's structure and ground state.", "The crystal lies 19 meV per atom above another structure of this formula, one from our own calculations in space group R-3m."]}, "run_times": {"this_property": ["r²SCAN single point with band energies, 4 runs (8 atoms, 50 k-points): from 7 s (bands at 10 k-points) to 15 s (bands at 64 k-points) on 4 vCPUs (Intel Xeon), summing to 45 s.", "r²SCAN single point with band energies, 2 runs (8 atoms, 50 k-points, bands at 320 k-points): 5 to 11 s each on 16 vCPUs.", "BoltzTraP2, band interpolation and Boltzmann transport (8 atoms, 6 bands, 173 irreducible k-points): 19 s on 4 vCPUs (AMD EPYC).", "Together these used 8.5 vCPU-minutes."]}}